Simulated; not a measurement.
{"material": "amorphous C₅₁Si₃₁H₁₈ at 2.512 g/cm³", "nominal_atomic_percent": {"C": 51.0, "H": 18.0, "Si": 31.0}, "how_its_cells_were_made": "Learned potentials (NEPs) cooled 6 melts of about 111 atoms (starting temperature 3700 to 4000 K) at 8.4 to 35 K/ps, at the stated density. Of several coolings of each, the amorphous one of lowest energy was annealed by the learned potential PET-MAD. The amorphous ones were 6 from the NEP fitted to PBEsol. VASP, in r²SCAN+rVV10 without spin, then relaxed each glass's atoms at 0 K. Springs hindered gas molecules from forming while it was hot. The density is an input. So fast a quench leaves far more dangling bonds than a real film has, and the composition may really crystallise or unmix.", "cell": "Number 5 of 6. One cell's values scatter about the glass's.", "atoms_in_the_cell": {"C": 56, "H": 20, "Si": 34}, "structure": {"method": "A learned potential's quench, last relaxed in r²SCAN+rVV10 by our DFT code.", "cubic_cell_side_angstrom": 10.289, "positions_angstrom": {"C": [[0.43, 9.65, 5.43], [0.26, 4.36, 0.09], [5.88, 3.75, 5.83], [6.0, 3.41, 9.12], [6.81, 2.35, 10.14], [8.31, 10.09, 9.03], [5.4, 9.82, 1.53], [3.71, 6.21, 5.04], [6.06, 0.73, 4.41], [6.37, 7.56, 6.61], [8.42, 4.62, 7.39], [3.77, 0.99, 1.5], [10.26, 5.74, 2.83], [7.07, 1.59, 7.09], [6.38, 0.53, 1.63], [7.9, 2.82, 3.07], [6.0, 1.75, 0.92], [9.3, 0.4, 3.43], [1.08, 2.91, 2.95], [6.21, 5.57, 3.29], [5.62, 6.73, 9.54], [1.35, 0.83, 7.91], [0.02, 7.5, 9.24], [2.12, 6.66, 5.11], [8.09, 5.53, 8.65], [4.88, 0.66, 8.94], [4.83, 8.89, 2.59], [2.71, 1.73, 5.64], [2.95, 2.46, 6.96], [6.89, 4.79, 1.14], [4.0, 1.44, 6.54], [3.02, 3.95, 6.98], [9.65, 3.14, 0.1], [7.05, 5.96, 2.11], [2.55, 2.6, 9.35], [1.48, 8.55, 2.85], [1.63, 9.62, 8.05], [3.12, 8.47, 0.11], [0.16, 7.23, 7.65], [9.54, 2.57, 8.96], [4.2, 3.77, 3.77], [3.29, 0.92, 2.88], [0.58, 10.26, 0.39], [2.53, 5.46, 1.2], [3.01, 6.32, 2.29], [8.82, 8.4, 1.45], [9.89, 2.25, 5.81], [9.29, 9.94, 4.79], [4.4, 0.23, 7.53], [2.82, 5.57, 10.16], [3.32, 7.32, 7.61], [3.61, 9.09, 5.36], [1.59, 4.57, 7.41], [2.24, 1.89, 8.14], [9.1, 10.07, 7.73], [4.6, 2.16, 1.07]], "H": [[5.83, 7.2, 0.23], [4.45, 3.07, 1.65], [9.84, 5.24, 3.71], [7.9, 8.79, 1.9], [2.4, 0.28, 2.94], [1.48, 0.56, 0.6], [9.6, 6.66, 7.28], [6.59, 6.86, 1.67], [8.48, 2.51, 8.72], [6.9, 6.88, 5.92], [5.92, 4.31, 1.38], [5.27, 10.08, 7.02], [2.17, 2.12, 10.25], [8.69, 9.03, 4.74], [10.16, 2.38, 0.71], [6.72, 8.56, 6.3], [8.31, 5.2, 6.47], [3.72, 4.28, 7.78], [5.51, 8.09, 2.9], [1.17, 2.1, 2.21]], "Si": [[0.14, 8.97, 7.13], [2.86, 2.48, 3.82], [7.06, 7.2, 8.41], [9.51, 5.89, 9.92], [6.92, 3.43, 7.34], [3.79, 6.98, 9.38], [4.17, 10.0, 0.15], [1.72, 6.41, 6.94], [0.98, 4.49, 1.82], [1.46, 6.69, 3.36], [9.7, 2.3, 3.84], [6.82, 0.9, 8.84], [7.98, 3.27, 1.15], [10.21, 9.56, 2.07], [1.91, 8.67, 4.7], [3.17, 9.18, 7.23], [3.14, 8.15, 1.95], [10.02, 0.79, 9.11], [10.04, 3.56, 7.28], [4.49, 7.45, 6.1], [8.87, 6.54, 1.8], [4.33, 5.61, 3.37], [4.15, 4.44, 5.55], [6.52, 5.1, 9.68], [8.61, 0.86, 6.3], [6.31, 3.85, 3.96], [7.41, 0.97, 3.16], [4.54, 10.07, 4.03], [8.62, 8.46, 9.8], [1.04, 1.04, 6.04], [4.43, 2.43, 9.5], [1.39, 8.81, 9.73], [5.71, 1.81, 5.83], [1.78, 4.35, 9.28]]}}, "density": {"method": "It's an input.", "g_per_cm3": 2.51}, "pressure": {"method": "The static pressure at that density, in r²SCAN+rVV10 by our DFT code.", "known_error": "It was within 1.5 GPa of VASP's in 19 films. It depends on the quench, and isn't a prediction of a deposited film's stress.", "gpa": -2.0}, "thermal_conductivity": {"method": "Calculated by the harmonic theory of Allen and Feldman, in r²SCAN+rVV10 without spin, by our plane-wave PAW DFT code. That relaxed the cell's atoms again at its volume, to 0.003 eV/Å, and found its force constants by perturbation theory, at 500 eV and the k-point (¼, ¼, ¼). They were interpolated to 4×4×4 wavevectors. The long-ranged forces of the Born charges are left out in this cell, where the filled and empty levels at that k-point, which may be a defect's, lie within 0.5 eV, and the levels there are smeared by 0.05 eV. A mode's diffusivity sums its couplings to the others by the heat flux, and we gave that sum's delta function a Gaussian's standard deviation of 2 meV, which is four spacings of the lower half of the modes. The modes have Bose–Einstein statistics, and the structure is frozen at every temperature. Anharmonicity, the long free paths of sound waves, any electrons' heat and a film's interfaces are left out.", "known_error": "It failed its check, and can read far too low. For 17 films of silicon nitride, silicon and carbon at room temperature, it gave a median 0.7 of the measured value, and 0.4 to 1.0 for eight in ten. It told them apart no better than one constant does. Hydrogenated silicon came out at a third of the measured value, and a bulk diamond-like carbon at under a tenth. Three carbon films read 0.8 to 1.5 at room temperature, and 0.4 to 0.9 at 100 K.", "cautions": ["Some of these results are doubtful; see the notes after them."], "at_300_k_w_per_m_k": 1.11, "along_x_y_and_z_at_300_k_w_per_m_k": [1.1, 1.03, 1.21], "by_temperature_w_per_m_k": {"100 K": 0.448, "150 K": 0.706, "200 K": 0.892, "250 K": 1.02, "300 K": 1.11, "400 K": 1.22, "500 K": 1.29, "600 K": 1.32}, "notes_on_the_results": {"cautions": ["In this cell, halving or doubling the Gaussian changes the value at 300 K by 12%.", "In this cell, halving or doubling the Gaussian changes the value at 100 K by 26%."]}}, "run_times": ["r²SCAN+rVV10 relaxation, perturbation theory and Allen–Feldman sums in our DFT code (110 atoms): 558 s on 16 vCPUs (AMD EPYC)."]}